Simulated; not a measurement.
{"formula": "BaAg2InGa", "space_group": "Imm2", "property": "orbital make-up of the electronic states", "method": {"name": "r²SCAN, with Löwdin's projections of the states", "program": "our DFT code", "known_error": "In our tests on 61 crystals, our DFT code and VASP agreed within 0.05 eV on a centre and 1 point on a share nine times in ten, but another choice of orbitals often changes a share by 10 to 60% of itself, and typically moves a centre by 0.1 eV, or by 0.3 for an early metal's d and 0.7 for a metal's p."}, "notes": ["Our DFT code projects the states on free atoms' orbitals, made orthogonal by Löwdin's method, and our own script averages over energy, so counts and shares are approximate.", "A shell's centre is the mean energy of the middle 80% of its filled states, over all its element's atoms, and its marks are the means around their 10% and 90% points. Its count includes its share of the bonds, so a formally empty shell has one too.", "Energies are from the Fermi level, and states are counted down to −12 eV, or −17 for Ba 5p, In 5s, In 5p, Ga 4s and Ga 4p. A shell may have gaps between its marks, so its centre is a mean and needn't be a level. Weight in a distant band can pull a mark far out, and the centre too.", "Densities of states are of both spins, and are converged to about 5%, except beside narrow peaks and in dips. Those at the Fermi level are averaged over about 0.1 eV, so beside a steep edge they take in its tail.", "The rest of the states lies in shells that aren't named, such as most elements' outer s, or in no orbital, as between the atoms. Most metals' empty p shells aren't projected on, so their neighbours' counts and shares take in part of that weight.", "The empty d shell of Ba is projected on for the shares, and not for the counts.", "The d shell of Ba is wide enough to take in part of the neighbours' states, so its weight at the Fermi level can be too high.", "These states are calculated without spin–orbit coupling, which would split Ba 5p and In 5p."], "structure": {"cell": {"a": 4.701, "b": 4.747, "c": 11.271}, "sites": [["Ba", "2a", 0, 0, 0], ["Ag", "2a", 0, 0, 0.3853], ["Ag", "2b", 0, 0.5, 0.735], ["In", "2b", 0, 0.5, 0.2496], ["Ga", "2a", 0, 0, 0.6208]], "relaxed_in": "r²SCAN", "starting_structure": "a calculated one from the Alexandria database"}, "values": {"filled_shells": {"Ba 5p": {"electrons_per_atom": 6.0, "centre_eV": -13.78, "lower_mark_eV": -13.9, "upper_mark_eV": -13.4}, "Ag 4d": {"electrons_per_atom": 9.8, "centre_eV": -4.9, "lower_mark_eV": -5.5, "upper_mark_eV": -4.0}, "In 5s": {"electrons_per_atom": 1.3, "centre_eV": -5.48, "lower_mark_eV": -8.0, "upper_mark_eV": -1.8}, "In 5p": {"electrons_per_atom": 2.5, "centre_eV": -2.4, "lower_mark_eV": -6.8, "upper_mark_eV": -0.4}, "Ga 4s": {"electrons_per_atom": 1.3, "centre_eV": -6.21, "lower_mark_eV": -8.0, "upper_mark_eV": -2.1}, "Ga 4p": {"electrons_per_atom": 2.7, "centre_eV": -2.26, "lower_mark_eV": -6.3, "upper_mark_eV": -0.3}}, "states_at_the_fermi_level_per_eV_per_atom": 0.36, "mean_states_per_eV_per_atom_in_ranges_from_the_fermi_level": {"−1.5 to 0 eV": 0.47, "−0.3 to 0 eV": 0.4, "0 to 0.3 eV": 0.32, "0 to 1.5 eV": 0.41}, "shares_at_the_fermi_level_percent": {"Ga 4p": 30, "Ba 5d": 26, "In 5p": 22, "Ag 4d": 5, "In 5s": 3, "Ga 4s": 2, "the rest": 11}, "states_at_the_fermi_level_per_eV_per_atom_of_its_element": {"Ba 5d": 0.47, "Ag 4d": 0.049, "In 5s": 0.046, "In 5p": 0.4, "Ga 4s": 0.042, "Ga 4p": 0.54}}, "ground_state": {"method": "r²SCAN", "program": "our DFT code", "energy_above_hull_meV_per_atom": 17, "magnetic_order": "none"}, "notes_on_the_results": {"notes": ["Within 1.5 eV of the Fermi level the density of states, per eV and atom and averaged over about 0.1 eV, is highest (0.56) at −1.00 eV. Within 1.5 eV of the Fermi level it is lowest (0.30) at the lower end of that range."]}, "run_times": {"this_property": ["Our DFT code, r²SCAN single point with density of states, 2 runs (5 atoms, 8×8×8 k-mesh, 15×15×15 k-mesh for the density of states): 30 to 33 s each on 16 vCPUs (AMD EPYC).", "Of these, the runs added for the analysis of the shells (methods run: r²SCAN) used 8.0 vCPU-minutes.", "Of these, the runs added for the analysis of the Fermi level (methods run: r²SCAN) used 8.8 vCPU-minutes.", "A calculation may also rest on runs that weren't added for it."]}}